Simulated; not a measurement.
{"formula": "Eu(SH)Br", "space_group": "P6_3mc", "property": "band gap", "method": {"name": "HSE06, without phonons or spin–orbit coupling", "program": "our DFT code", "known_error": "In our tests on three rock-salt chalcogenides of divalent europium, HSE06's gap was 1 to 1.5 eV narrower than the measured one, and we have no test on its other compounds."}, "notes": ["The least direct gap is taken within one spin.", "With divalent europium this gap depends on the code: VASP's is usually about 0.3 eV narrower than our DFT code's.", "HSE06 with spin–orbit coupling isn't set up here for magnets.", "The remaining notes are on the crystal's structure and ground state.", "r²SCAN can make the volume of a compound of divalent Eu 5% too small.", "r²SCAN puts europium's filled 4f states too high, so the real gap may be much wider than r²SCAN's.", "r²SCAN+rVV10 can choose the wrong magnetic order, or give one to a crystal that really has none."], "caution": "The crystal's structure or ground state is in some doubt; see the notes after the results.", "structure": {"cell": {"a": 4.569, "c": 11.417}, "sites": [["Eu", "2b", "1/3", "2/3", 0], ["H", "2a", 0, 0, 0.2201], ["S", "2a", 0, 0, 0.1025], ["Br", "2b", "1/3", "2/3", 0.3534]], "relaxed_in": "r²SCAN+rVV10", "starting_structure": "a calculated one, made by putting other elements into a structure from the Materials Project or the Crystallography Open Database and relaxing it with the learned potential PET-OMat"}, "values": {"band_gap_eV": 2.81, "gap_type": "indirect", "valence_top_at": "Γ", "conduction_bottom_at": "M", "least_direct_gap_eV": 2.89, "least_direct_gap_at": "M", "band_gap_with_spin_orbit_eV": null}, "ground_state": {"method": "r²SCAN+rVV10", "program": "our DFT code", "energy_above_hull_meV_per_atom": 76, "band_gap_eV": 0.79, "magnetic_order": "ferromagnetic", "kind_of_order_is_decided_in_this_method": false}, "notes_on_the_results": {"notes": ["Both edges belong to the majority spin.", "The remaining notes are on the crystal's structure and ground state.", "The magnetic order is undecided, since the lowest states are too close to rank with confidence.", "The gap depends on the order: in r²SCAN+rVV10 and on the same k-points, another state, with opposed spins and no net moment, has a gap that is 0.10 eV wider."]}, "run_times": {"this_property": ["Our DFT code, HSE06 single point with band energies (8 atoms, 50 k-points, bands at 4 k-points, spin-polarised): 60 s on 16 vCPUs (Intel Xeon)."]}}